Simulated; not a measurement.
{"formula": "Ir2Cu2Zn3", "space_group": "P-1", "property": "plasma frequency and Fermi velocity", "method": {"name": "r²SCAN", "program": "The DFT code and BoltzTraP2 26.3.1", "known_error": "In our tests on 28 metals, its plasma frequencies missed the measured ones by 13% in the median and were mostly too high, most of all in the magnets Fe and FeSn, at 1.7 and 2.6 times the measured."}, "notes": ["BoltzTraP2 interpolated the bands from 3538 irreducible k-points. The sums over the Fermi surface are at 300 K, without spin–orbit coupling. The plasma frequency is Drude's, unscreened. All electrons are taken to have one mean free path λ, which isn't calculated. Correlations that make electrons heavier are left out."], "structure": {"cell": {"a": 4.479, "b": 4.636, "c": 4.663, "alpha": 98.44, "beta": 99.16, "gamma": 100.34}, "sites": [["Ir", "2i", 0.416, 0.8662, 0.7152], ["Cu", "2i", 0.2807, 0.5702, 0.1435], ["Zn", "1a", 0, 0, 0], ["Zn", "2i", 0.1602, 0.3054, 0.5782]], "relaxed_in": "r²SCAN", "starting_structure": "a calculated one from the Alexandria database"}, "values": {"plasma_frequency_eV": 4.44, "rms_fermi_velocity_1e5_m_per_s": 4.71, "resistivity_times_mean_free_path_1e-16_ohm_m2": 13.2, "lowest_plasma_frequency_eV": 3.79, "highest_plasma_frequency_eV": 4.92, "resistivity_times_mean_free_path_along_best_axis_1e-16_ohm_m2": 11.9, "resistivity_times_mean_free_path_along_worst_axis_1e-16_ohm_m2": 15.1}, "ground_state": {"method": "r²SCAN", "program": "dft", "energy_above_hull_meV_per_atom": 89, "magnetic_order": "none"}, "notes_on_the_results": {"notes": ["The plasma frequency is 4.92 eV at 8° from the normal to the bc plane, 4.53 at 14° from b and 3.79 at 10° from c, with a root mean square of 4.44. On their own k-mesh, these sums have 0.45 states per eV and atom at the Fermi level.", "The resistivity times λ is 11.9 × 10⁻¹⁶ Ω m² at 17° from the normal to the bc plane, 13.1 at 4° from the normal to the ac plane and 15.1 at 15° from c, with a harmonic mean of 13.2."]}, "run_times": {"this_property": ["r²SCAN single point with band energies, 7 runs (7 atoms, 540 k-points): from 12 s (bands at 320 k-points) to 23 s (bands at 1,264 k-points) on 16 vCPUs, summing to 1.9 min.", "BoltzTraP2, band interpolation and Boltzmann transport, 2 runs (7 atoms, 5 bands): 8 s (450 irreducible k-points) and 12 s (1,264 irreducible k-points) on 4 vCPUs (AMD EPYC).", "BoltzTraP2, band interpolation and Boltzmann transport (7 atoms, 5 bands, 3,538 irreducible k-points): 40 s on 32 vCPUs (AMD EPYC).", "Together these used 53 vCPU-minutes."]}}